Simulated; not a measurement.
{"formula": "CsHg2VCl8", "space_group": "P-1", "property": "orbital make-up of the electronic states", "method": {"name": "r²SCAN+rVV10, with Löwdin's projections of the states", "program": "our DFT code", "known_error": "In our tests on 61 crystals, our DFT code and VASP agreed within 0.05 eV on a centre and 1 point on a share nine times in ten, but another choice of orbitals often changes a share by 10 to 60% of itself, and typically moves a centre by 0.1 eV, or by 0.3 for an early metal's d and 0.7 for a metal's p."}, "notes": ["Our DFT code projects the states on free atoms' orbitals, made orthogonal by Löwdin's method, and our own script averages over energy, so counts and shares are approximate.", "A shell's centre is the mean energy of the middle 80% of its filled states, over all its element's atoms, and its marks are the means around their 10% and 90% points. Its count includes its share of the bonds, so a formally empty shell has one too.", "Energies are from the valence-band top, and states are counted down to −17 eV. A shell may have gaps between its marks, so its centre is a mean and needn't be a level. Weight in a distant band can pull a mark far out, and the centre too.", "The shares of the highest filled and the lowest empty state are means over any states that are degenerate with them. Those within 0.3 eV can differ, since a flatter band nearby can outweigh that state.", "The rest of the states lies in shells that aren't named, such as most elements' outer s, or in no orbital, as between the atoms. Most metals' empty p shells aren't projected on, so their neighbours' counts and shares take in part of that weight.", "The empty d shell of Cs isn't projected on, so the other atoms' shares take in part of that weight.", "These states are calculated without spin–orbit coupling, which would split Cs 5p and Hg 5d.", "The remaining notes are on the crystal's structure and ground state.", "Without a U, the gap in r²SCAN+rVV10 of a compound with moments on an open d shell can be several times too narrow.", "r²SCAN+rVV10 can choose the wrong magnetic order, or give one to a crystal that really has none."], "caution": "The crystal's structure or ground state is in some doubt; see the notes after the results.", "values": {"filled_shells": {"Cs 5p": {"electrons_per_atom": 6.0, "centre_eV": -7.15, "lower_mark_eV": -7.2, "upper_mark_eV": -6.8}, "Hg 5d": {"electrons_per_atom": 10.0, "centre_eV": -6.25, "lower_mark_eV": -6.8, "upper_mark_eV": -4.4}, "V 3d": {"electrons_per_atom": 3.4, "centre_eV": -1.87, "lower_mark_eV": -5.4, "upper_mark_eV": 0.0}, "Cl 3p": {"electrons_per_atom": 5.5, "centre_eV": -2.74, "lower_mark_eV": -4.9, "upper_mark_eV": -1.4}}, "shares_within_0.3_eV_of_the_valence_band_top_percent": {"V 3d": 75, "Cl 3p": 21, "Hg 5d": 1, "the rest": 3}, "shares_within_0.3_eV_of_the_conduction_band_bottom_percent": {"V 3d": 82, "Cl 3p": 16, "the rest": 2}, "shares_of_the_highest_filled_state_percent": {"V 3d": 72, "Cl 3p": 25, "Hg 5d": 1, "the rest": 2}, "shares_of_the_lowest_empty_state_percent": {"V 3d": 83, "Cl 3p": 15, "the rest": 2}}, "structure": {"cell": {"a": 6.389, "b": 6.755, "c": 8.061, "alpha": 79.4, "beta": 83.34, "gamma": 86.97}, "sites": [["Cs", "1a", 0, 0, 0], ["Hg", "2i", 0.5018, 0.5318, 0.2354], ["V", "1g", 0, 0.5, 0.5], ["Cl", "2i", 0.0736, 0.5455, 0.7735], ["Cl", "2i", 0.1825, 0.7896, 0.3773], ["Cl", "2i", 0.3246, 0.2948, 0.4769], ["Cl", "2i", 0.4724, 0.2347, 1.0358]], "relaxed_in": "r²SCAN+rVV10", "starting_structure": "a calculated one from the Alexandria database"}, "ground_state": {"method": "r²SCAN+rVV10", "program": "our DFT code", "energy_above_hull_meV_per_atom": 39, "magnetic_order": "antiferromagnetic"}, "notes_on_the_results": {"notes": ["The highest energy at which Cs 5p holds most of the states is −7.04 eV, and the next band begins 0.05 eV above that.", "The remaining notes are on the crystal's structure and ground state.", "The crystal's relaxation moved far from the starting structure."]}, "run_times": {"this_property": ["Our DFT code, r²SCAN+rVV10 single point with density of states (24 atoms, 36 k-points, 324-point k-mesh for the density of states, spin-polarised): 4.0 min on 16 vCPUs (Intel Xeon)."]}}